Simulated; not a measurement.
{"formula": "Ag2PbNpCl8", "space_group": "P-1", "property": "relaxed structure and formation energy", "method": {"name": "r²SCAN+rVV10", "program": "dft", "known_error": "On compounds of Pa to Cm in our tests, with or without rVV10, it missed over 50 measured formation enthalpies by 0.07 to 0.08 eV per atom and 147 volumes by 2.2% on average."}, "notes": ["A learned potential took the relaxation's first steps, and DFT finished it. No distortion of lower symmetry was looked for, except any that an order of spins or orbitals brings, so the crystal may be unstable against one.", "The values with spin–orbit coupling rest on a further run, with no atom moved and the spins started along c. All the others leave it out. With Pa to Cm we haven't tested the coupling's effect on the formation energy against measurement, and it can differ much between functionals and between programs.", "The hull is built from a list of measured and predicted phases of these elements, in the same method. Most of those were relaxed by a learned potential and then loosely by DFT, which in a few left the potential's cell as it was.", "In our tests the cohesive energies of 22 transition metals missed by 0.4 eV per atom on average, and a compound carries its elements' errors in proportion.", "In our tests the cohesive energies of Th to Cm missed by up to 1 eV per atom.", "Without spin–orbit coupling, which lowers free atoms of Tl, Pb, Bi and Po, the cohesive energy is too high.", "A label such as Cl1 counts that element's sites, in the structure's order.", "The formation energy is relative to fcc Ag, fcc Pb, α-Np and Cl₂ molecules.", "Our list of phases has no other structure of this formula, so none was compared.", "A partly filled 5f shell has several states in r²SCAN, and a calculation can end in one that is up to 0.1 eV per atom above the lowest, with another gap and another ranking of the magnetic orders.", "The moments on neptunium are the spins alone, without the orbital moment, which opposes the spin and is usually as large or larger. The real moments on neptunium, and their order, may be quite different, or they may vanish.", "Neptunium has no stable isotope, so this crystal is radioactive.", "r²SCAN+rVV10 can choose the wrong magnetic order, or give one to a crystal that really has none."], "caution": "Some of these results are doubtful; see the notes after them.", "values": {"formation_energy_eV_per_atom": -1.461, "energy_above_hull_meV_per_atom": 47, "cohesive_energy_eV_per_atom": 3.53, "band_gap_eV": 1.06, "gap_is_direct": false, "least_direct_gap_eV": 1.07, "density_g_per_cm3": 4.84, "volume_Å3_per_atom": 26.98, "magnetic_order": "ferromagnetic", "kind_of_order_is_decided_in_this_method": false, "net_moment_μB_per_formula_unit": 3.0, "formation_energy_with_spin_orbit_eV_per_atom": -1.432, "band_gap_with_spin_orbit_eV": 1.08, "dimensions_of_bonding": 3, "is_polar": false, "nearest_neighbours_Å": {"Ag–Cl": 2.49, "Np–Cl": 2.58, "Pb–Cl": 2.83}, "neighbours": {"Ag": "4 Cl (2 at 2.49, 1 at 2.73 and 1 at 2.78 Å) [AgCl₄, with angles of 89 to 152°]", "Pb": "6 Cl (2 at 2.83, 2 at 2.92 and 2 at 2.97 Å) [PbCl₆ octahedron, angles 75 to 105°]", "Np": "6 Cl (2 at 2.58, 2 at 2.61 and 2 at 2.67 Å) [NpCl₆ octahedron, angles 86 to 94°]", "Cl1": "1 Np at 2.67 Å, 1 Ag at 2.78 Å and 1 Pb at 2.97 Å", "Cl2": "1 Np at 2.61 Å and 1 Pb at 2.92 Å", "Cl3": "1 Ag at 2.49 Å and 1 Np at 2.58 Å", "Cl4": "2 Ag at 2.49 and 2.73 Å and 1 Pb at 2.83 Å"}, "shortest_distances_of_other_pairs_Å": {"Ag–Ag": 3.61, "Ag–Np": 3.83, "Ag–Pb": 3.98}, "lowest_mixture_of_other_formulas": [{"formula": "Ag2NpCl6", "space_group": "Pnnm", "share_of_atoms": 0.75, "formation_energy_eV_per_atom": -1.523, "structure_is_from": "OQMD"}, {"formula": "PbCl2", "space_group": "Pnma", "share_of_atoms": 0.25, "formation_energy_eV_per_atom": -1.464, "structure_is_from": "the Materials Project"}], "energy_above_that_mixture_meV_per_atom": 47}, "structure": {"cell": {"a": 6.451, "b": 6.38, "c": 8.488, "alpha": 109.14, "beta": 89.71, "gamma": 100.69}, "sites": [["Ag", "2i", 0.5106, 0.7204, 0.1999], ["Pb", "1a", 0, 0, 0], ["Np", "1b", 0, 0, 0.5], ["Cl", "2i", 0.0795, 0.7215, 0.2047], ["Cl", "2i", 0.1328, 0.7693, 0.6685], ["Cl", "2i", 0.3743, 0.2365, 0.51], ["Cl", "2i", 0.4148, 0.2593, 0.0833]], "relaxed_in": "r²SCAN+rVV10", "before_relaxation": {"source": "a calculated one from the Alexandria database", "space_group": "P-1", "cell": {"a": 6.723, "b": 6.819, "c": 8.583, "alpha": 101.95, "beta": 90.89, "gamma": 99.07}, "sites": [["Ag", "2i", 0.4911, 0.6392, 0.2036], ["Pb", "1a", 0, 0, 0], ["Np", "1b", 0, 0, 0.5], ["Cl", "2i", 0.1175, 0.7691, 0.238], ["Cl", "2i", 0.1373, 0.7962, 0.6931], ["Cl", "2i", 0.344, 0.2424, 0.5203], ["Cl", "2i", 0.3825, 0.2599, 0.0563]]}}, "notes_on_the_results": {"notes": ["The lowest orders that were compared lie within 1 meV per magnetic atom of each other, so in this method the crystal would order only below about 10 K, if at all, unless other pairs of spins couple more strongly.", "The crystal's relaxation moved far from the starting structure.", "Through its 4 Cl, Ag shares an edge with 1 Ag, and corners with 3 Pb and 2 Np. Through its 6 Cl, Pb shares edges with 2 Np, and corners with 6 Ag. Through its 6 Cl, Np shares edges with 2 Pb, and corners with 4 Ag.", "The magnetic order is undecided, since the lowest states are too close to rank with confidence.", "The gap depends on the order: in r²SCAN+rVV10 and on the same k-points, another state, with opposed spins and no net moment, has a gap that is 0.07 eV wider.", "The band gap is indirect, from the zone-boundary point k = (0.5, 0, −0.5) to the zone-boundary point k = (0.5, −0.5, 0). Both edges of the gap belong to the majority spin. The least direct gap within one spin lies at the zone-boundary point k = (0.5, 0, −0.5). r²SCAN puts the filled 5f levels of neptunium too high and the empty ones too low, so the real gap may be much wider than r²SCAN's, as it was by 1.5 to 2 eV in our tests of three dioxides. Here k is in the reciprocal axes of the conventional cell.", "Spin–orbit coupling changes the gap by at most a third, and on average narrows the direct gaps by under a third of the least one, so the bands are taken not to be inverted by it."]}, "run_times": {"relaxation_and_ground_state": ["The learned potential PET-OMat, first guess at the structure, which DFT may not use (12 atoms): 8 s on 4 vCPUs (AMD EPYC).", "r²SCAN+rVV10 single point, 16 runs (spin-polarised): from 20 s (12 atoms, 60 k-points, light settings) to 5.5 min (24 atoms, 72 k-points) on 16 vCPUs, summing to 28 min.", "r²SCAN+rVV10 single point, 7 runs (12 atoms, light settings): from 72 s (18 k-points, spin-polarised) to 3.3 min (18 k-points) on 4 vCPUs (Intel Xeon), summing to 12 min.", "r²SCAN+rVV10 relaxation, 2 runs (12 atoms, spin-polarised): 62 s (40 k-points, 2 steps) and 5.7 min (36 k-points, 13 steps) on 16 vCPUs (Intel Xeon).", "r²SCAN+rVV10 single point with band energies, 4 runs (12 atoms, spin-polarised): from 27 s (18 k-points, bands at 18 k-points) to 3.2 min (144 k-points, bands at 30 k-points) on 16 vCPUs, summing to 9.7 min.", "r²SCAN+rVV10+SOC single point with band energies, 2 runs (12 atoms, 18 k-points): 2.7 min (bands at 18 k-points) and 6.5 min (with a search for the band edges over many further k-points) on 16 vCPUs.", "Together these used 15 vCPU-hours."]}}